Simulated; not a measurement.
{"formula": "Ba3PbCl4F4", "space_group": "P4mm", "property": "refractive index and optical absorption", "method": {"name": "r²SCAN with spin–orbit coupling, by independent particles, with the shift that would give HSE06's gap without the coupling, and without excitons, local fields or phonons", "program": "dft", "known_error": "In our tests it missed 15 measured gaps of compounds of Tl, Pb or Bi by 0.4 eV on average, mostly too low, and eight refractive indices were 4% too high."}, "notes": ["Each transition is smeared by 0.1 eV, which limits how well an onset is placed.", "In our tests on five halides of Tl or Pb, HSE06's gap with the coupling was 0.4 to 1.0 eV narrower than the measured one.", "The remaining notes are on the crystal's structure and ground state.", "Without spin–orbit coupling, the gap in r²SCAN of a halide of Tl or Pb is typically about 10% too narrow.", "With spin–orbit coupling a gap in r²SCAN is usually too narrow, so it needn't be nearer the real one than the gap without."], "structure": {"cell": {"a": 4.34, "c": 14.426}, "sites": [["Ba", "1a", 0, 0, 0], ["Ba", "1a", 0, 0, 0.4894], ["Ba", "1b", 0.5, 0.5, 0.6989], ["Pb", "1b", 0.5, 0.5, 0.1991], ["Cl", "1a", 0, 0, 0.2676], ["Cl", "1a", 0, 0, 0.7752], ["Cl", "1b", 0.5, 0.5, 0.4143], ["Cl", "1b", 0.5, 0.5, 0.9255], ["F", "2c", 0.5, 0, 0.1039], ["F", "2c", 0.5, 0, 0.5947]], "relaxed_in": "r²SCAN", "starting_structure": "a calculated one, made by putting other elements into a structure from the Materials Project or the Crystallography Open Database and relaxing it with the learned potential PET-OMat"}, "values": {"refractive_index_at_long_wavelengths": 1.8, "electronic_permittivity": 3.24, "refractive_index_at_589_nm": 1.83, "refractive_index_at_589_nm_by_polarisation": {"across c": 1.84, "along c": 1.82}, "birefringence_at_long_wavelengths": 0.023, "birefringence_at_589_nm": 0.026, "abbe_number": 33, "onset_of_direct_absorption_at_1_per_μm_eV": 4.9, "onset_above_band_gap_eV": 0.0, "onset_of_direct_absorption_at_10_per_μm_eV": 4.99, "direct_absorption_at_589_nm_per_μm": 0, "efficiency_of_an_ideal_solar_cell_0.5_μm_thick_by_direct_absorption_percent": 0.0}, "ground_state": {"method": "r²SCAN", "program": "dft", "energy_above_hull_meV_per_atom": 9, "magnetic_order": "none"}, "notes_on_the_results": {"notes": ["Every transition is moved up by 0.62 eV, which without the coupling would make the least direct gap 5.62 eV, as in HSE06. The coupling narrows r²SCAN's least direct gap by 0.72 eV, to 4.28 eV, which the shift makes 4.90 eV. The band gap is taken as 4.90 eV too, since the change in r²SCAN's would leave the one in HSE06 at 4.91 eV, above that direct gap.", "The polarisations' onsets lie close together: their spread, from where one reaches 1 per μm to where all do, is 0.02 eV.", "Up to 12 eV, the mean ε₂, smoothed by 0.1 eV, has peaks of 2.2 at 5.6 eV, 2.6 at 7.3 eV, 4.7 at 9.0 eV and 4.3 at 10.2 eV.", "Without the coupling, by the same functional and shift, absorption would reach 1 per μm at 5.62 eV, which is 0.07 eV above its band gap of 5.55 eV; the index at 589 nm would be 1.82; the Abbe number would be 38.7; a film's efficiency would be 0.0%."]}, "run_times": {"this_property": ["r²SCAN single point (12 atoms, 144 k-points): 11 s on 4 vCPUs (AMD EPYC).", "HSE06 single point with band energies (12 atoms, 18 k-points, bands at 6 k-points): 12 s on 16 vCPUs (AMD EPYC).", "r²SCAN+SOC single point with band energies (12 atoms, 32 k-points, with a search for the band edges over many further k-points): 33 s on 16 vCPUs (Intel Xeon).", "r²SCAN+SOC single point with independent-particle optics (12 atoms, 147 k-points, 9,408-point k-mesh for the optics, 232 bands): 20 min on 16 vCPUs (Intel Xeon).", "r²SCAN single point with independent-particle optics (12 atoms, 147 k-points, 9,408-point k-mesh for the optics, 116 bands): 2.9 min on 16 vCPUs (Intel Xeon).", "r²SCAN single point with independent-particle optics (12 atoms, 64 k-points, 16-point k-mesh for the optics, 116 bands, k·p interpolation between the k-points): 47 s on 4 vCPUs (Intel Xeon).", "Together these used 6.4 vCPU-hours."]}}